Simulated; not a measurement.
{"formula": "MgHfZnSn", "space_group": "Pmmm", "property": "orbital make-up of the electronic states", "method": {"name": "r²SCAN, with Löwdin's projections of the states", "program": "our DFT code", "known_error": "In our tests on 61 crystals, our DFT code and VASP agreed within 0.05 eV on a centre and 1 point on a share nine times in ten, but another choice of orbitals often changes a share by 10 to 60% of itself, and typically moves a centre by 0.1 eV, or by 0.3 for an early metal's d and 0.7 for a metal's p."}, "notes": ["Our DFT code projects the states on free atoms' orbitals, made orthogonal by Löwdin's method, and our own script averages over energy, so counts and shares are approximate.", "A shell's centre is the mean energy of the middle 80% of its filled states, over all its element's atoms, and its marks are the means around their 10% and 90% points. Its count includes its share of the bonds, so a formally empty shell has one too.", "In our tests against measurement (in arXiv:1505.05245 and arXiv:2007.11150), r²SCAN put the d states of Zn and Cd 1.6 to 3.2 eV too high.", "Energies are from the Fermi level, and states are counted down to −17 eV. A shell may have gaps between its marks, so its centre is a mean and needn't be a level. Weight in a distant band can pull a mark far out, and the centre too.", "Densities of states are of both spins, and are converged to about 5%, except beside narrow peaks and in dips. Those at the Fermi level are averaged over about 0.1 eV, so beside a steep edge they take in its tail.", "The rest of the states lies in shells that aren't named, such as most elements' outer s, or in no orbital, as between the atoms. Most metals' empty p shells aren't projected on, so their neighbours' counts and shares take in part of that weight.", "These states are calculated without spin–orbit coupling, which would split Hf 5d and Sn 5p."], "values": {"filled_shells": {"Hf 5d": {"electrons_per_atom": 3.8, "centre_eV": -2.31, "lower_mark_eV": -6.1, "upper_mark_eV": -0.4}, "Zn 3d": {"electrons_per_atom": 10.0, "centre_eV": -7.72, "lower_mark_eV": -7.8, "upper_mark_eV": -7.6}, "Sn 5s": {"electrons_per_atom": 1.5, "centre_eV": -8.52, "lower_mark_eV": -10.1, "upper_mark_eV": -4.6}, "Sn 5p": {"electrons_per_atom": 3.5, "centre_eV": -3.69, "lower_mark_eV": -6.6, "upper_mark_eV": -1.5}}, "states_at_the_fermi_level_per_eV_per_atom": 0.35, "mean_states_per_eV_per_atom_in_ranges_from_the_fermi_level": {"−1.5 to 0 eV": 0.33, "−0.3 to 0 eV": 0.34, "0 to 0.3 eV": 0.36, "0 to 1.5 eV": 0.53}, "shares_at_the_fermi_level_percent": {"Hf 5d": 59, "Sn 5p": 16, "Sn 5s": 2, "Zn 3d": 1, "the rest": 22}, "states_at_the_fermi_level_per_eV_per_atom_of_its_element": {"Hf 5d": 0.84, "Zn 3d": 0.011, "Sn 5s": 0.033, "Sn 5p": 0.22}}, "structure": {"cell": {"a": 4.153, "b": 4.274, "c": 4.33}, "sites": [["Mg", "1a", 0, 0, 0], ["Hf", "1g", 0, 0.5, 0.5], ["Zn", "1f", 0.5, 0.5, 0], ["Sn", "1d", 0.5, 0, 0.5]], "relaxed_in": "r²SCAN", "starting_structure": "a calculated one from the Alexandria database"}, "ground_state": {"method": "r²SCAN", "program": "our DFT code", "energy_above_hull_meV_per_atom": 113, "magnetic_order": "none"}, "notes_on_the_results": {"notes": ["Within 1.5 eV of the Fermi level the density of states, per eV and atom and averaged over about 0.1 eV, is highest (0.81) at the upper end of that range. Within 1.5 eV of the Fermi level it is lowest (0.28) at −0.95 eV."]}, "run_times": {"this_property": ["Our DFT code, r²SCAN single point with density of states (4 atoms, 576 k-points, 3,600-point k-mesh for the density of states): 60 s on 4 vCPUs (Intel Xeon)."]}}